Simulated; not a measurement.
{"material": "A free film of polar orthorhombic (Pca2₁) Hf0.5Zr0.5O2 with (101) faces, 4 layers of cations thick, at its crystal's own lattice, with 1 × (OH⁻ added on the polarisation's positive face and H⁺ added on its negative one) in the cell", "series": ["A free film of polar orthorhombic (Pca2₁) Hf0.5Zr0.5O2 with (101) faces, at its crystal's own lattice, with 1 × (OH⁻ added on the polarisation's positive face and H⁺ added on its negative one) in the cell. What changes is the thickness.", "A free film of polar orthorhombic (Pca2₁) Hf0.5Zr0.5O2 with (101) faces, 4 layers of cations thick, at its crystal's own lattice. What changes is what cancels the polarisation's bound charge.", "A free film of a compound in the phase polar orthorhombic (Pca2₁) with (101) faces, 4 layers of cations thick, at its crystal's own lattice, with 1 × (OH⁻ added on the polarisation's positive face and H⁺ added on its negative one) in the cell. What changes is the compound."], "method": "Plane-wave PAW DFT in VASP 6.6.1, with static nuclei and a 600 eV cutoff, on a neutral periodic film of Zr4Hf4O17H2 with 14 Å of vacuum and a dipole correction. It was cut from the crystal's r²SCAN+rVV10 structure (indexed on a cell of 5.248, 5.039 and 5.061 Å at 90.0°, 90.2° and 90.0°), with a face of 5.039 × 7.304 Å at 90.0°. Hf and Zr fill alternate planes, which cross the film. Energies are on a 2×1 k-mesh that is shifted off Γ. Levels are on a 2×2 one with Γ, which can miss a band's edge, and so are HSE06's energies, as differences from r²SCAN+rVV10's. One-shot HSE06 is HSE06's energy and levels on r²SCAN+rVV10's orbitals, without self-consistency. There is no vibrational energy, substrate or electrode. The learned potential PET-MAD, with an electrostatic term of ours, relaxed 792 arrangements of a face on 1 cut of the crystal, with the inside held, and then 24 whole films. It also relaxed 2 starts made from the forms that like films take at another thickness or strain, in a smaller cell or in a like compound, or from its own with Hf and Zr exchanged. This film comes from such a start. With steps from PET-MAD, r²SCAN+rVV10 relaxed 2 structures, and this is the lowest that keeps the phase. The others ended +0.16 eV from it. No larger cell was searched, and no other phase unless this film or a like one fell into it. Every atom was free, with no symmetry. The other functionals' values are single points on that structure and on its crystal's. By our own marks, a film keeps its phase if at most a twentieth of its middle layers' bonds break, as few are new, and as vectors they lie within 0.35 Å of the crystal's on average. A bond that moves by over 1.2 Å counts as broken.", "known_errors": ["We have no measured energy for this sort of ending.", "The crystals' ionisation energies in HSE06, one-shot or self-consistent, against 9 from photoemission on oxides and GaN: 7% off on average (our mark is 10%), and 3 are too large in size; the changes between them are 71% off (mark 50%), and 24 of 27 go the right way. This missed our marks.", "A search with twice the effort, from another seed, found a lower form, by over 0.02 J/m², in 3 of 34 films with an ending or moved ions that keep their phase. The largest gain was 0.09 J/m², or 8% of their mean surface energy.", "The records give the forms so found, but a film with no such start may have missed as much.", "With hydrogen on the faces, the levels depend on which of several nearly tied arrangements is lowest. In 33 of our first 94 watered films with several forms, those within 0.1 eV of each other differed by over 0.5 eV in the vacuum's step, and by up to 1.9 eV, or 30% of an ionisation energy.", "In PBEsol, Quantum ESPRESSO's energies for each area differ from VASP's by 1.1% on average, in 82 of our bare films.", "On average over the 306 of our bare Hf0.5Zr0.5O2 films that had both, one-shot HSE06 differs from self-consistent HSE06 by 0.2% in the energy for each area, +0.05 eV (+0.6%) in the ionisation energy and +0.13 eV (+2.4%) in the gap."], "doubts": ["Some of these results are doubtful; see the notes after them."], "thickness_at_the_crystal's_density_nm": 0.73, "r²SCAN+rVV10_phase": "Of the 31 bonds that its middle has as cut, it has broken 0, and it has made 0 new. As vectors they lie 0.26 Å from the crystal's. The coordination there is 6.7. So it keeps its phase.", "energies": {"about": "The film's energy over that of its crystal and the gases, for the area of its two faces, so it's their mean. The cell takes up 1 H2O, as free molecules at 0 K.", "surface_energy_J_per_m2": {"r²SCAN+rVV10": 1.425, "r²SCAN": 1.224, "PBEsol": 1.158, "LDA": 1.317, "one-shot HSE06": 1.158, "HSE06": 1.154, "spread_as_percent_of_the_main_value": 19}, "the_compound's_usual_phase": "monoclinic (P2₁/c)", "the_film's_energy_over_that_phase's_crystal_and_the_gases_meV_per_cation": {"r²SCAN+rVV10": 857.1, "r²SCAN": 757.8, "PBEsol": 720.3, "LDA": 799.5, "one-shot HSE06": 731.2, "HSE06": 729.3}, "its_own_crystal's_part_of_that_meV_per_cation": {"r²SCAN+rVV10": 38.7, "r²SCAN": 54.6, "PBEsol": 55.2, "LDA": 43.3, "one-shot HSE06": 66.1, "HSE06": 66.5}, "energy_of_the_change_from_the_bare_film_eV": {"for": "each pair of charges", "r²SCAN+rVV10": -2.978, "r²SCAN": -2.807, "PBEsol": -2.518, "LDA": -2.755, "one-shot HSE06": -2.473, "HSE06": -2.464, "methods_agree_on_the_sign": "yes"}}, "r²SCAN+rVV10_stress": {"about": "The film's stress beyond its crystal's, as the mean of its two faces. It's positive where a face would shrink, and x is along the cell's first axis.", "surface_stress_N_per_m": {"xx": 0.21, "yy": 4.87, "xy": -1.6}}, "r²SCAN+rVV10_polarisation": {"the_crystal's_bound_charge_by_formal_charges": "0.87 e on each face of the cell (38 μC/cm²), positive on the bottom", "opposite_charge_of_the_moved_ions_e": 1, "cations'_mean_shift_against_the_anions_along_x_y_and_the_normal_A": {"in_the_crystal": [0.0, -0.211, -0.197], "in_the_film's_middle": [0.058, -0.292, -0.227]}, "about_that_shift": "The film's is the crystal's, plus the mean change in each middle cation's offset from the centre of the 8 anions that are its nearest in the unstrained crystal.", "that_shift_in_the_middle_along_the_crystal's_as_percent_of_it": 128}, "levels_eV": {"the_top's_vacuum_over_the_bottom's": {"r²SCAN+rVV10": 0.17, "r²SCAN": 0.16, "PBEsol": 0.17, "LDA": 0.2, "HSE06": 0.14}, "about_the_edges": "Against the vacuum beside each face. The film's own edges are its last filled and first empty levels, wherever in the film they lie. The crystal's edges are those of the bulk, placed by the mean potential at the middle layers' cations, so they leave out surface states and confinement.", "the_film's_own_edges": {"r²SCAN+rVV10": {"top": {"ionisation_energy": 6.36, "electron_affinity": 2.02}, "bottom": {"ionisation_energy": 6.19, "electron_affinity": 1.86}, "gap": 4.34}, "one-shot HSE06": {"top": {"ionisation_energy": 7.11, "electron_affinity": 1.56}, "bottom": {"ionisation_energy": 6.95, "electron_affinity": 1.4}, "gap": 5.55}, "HSE06": {"top": {"ionisation_energy": 7.04, "electron_affinity": 1.6}, "bottom": {"ionisation_energy": 6.9, "electron_affinity": 1.46}, "gap": 5.44}}, "the_crystal's_edges": {"r²SCAN+rVV10": {"top": {"ionisation_energy": 6.55, "electron_affinity": 2.05}, "bottom": {"ionisation_energy": 6.39, "electron_affinity": 1.89}, "gap": 4.5}, "one-shot HSE06": {"top": {"ionisation_energy": 7.3, "electron_affinity": 1.58}, "bottom": {"ionisation_energy": 7.14, "electron_affinity": 1.42}, "gap": 5.72}, "HSE06": {"top": {"ionisation_energy": 7.24, "electron_affinity": 1.6}, "bottom": {"ionisation_energy": 7.1, "electron_affinity": 1.46}, "gap": 5.63}}, "change_in_the_crystal's_ionisation_energy_from_the_bare_film_as_the_faces'_mean": {"r²SCAN+rVV10": 0.08, "one-shot HSE06": 0.08, "HSE06": 0.08, "methods_agree_on_the_sign": "yes"}}, "r²SCAN+rVV10_structure": {"about": "Coordinations are Hoppe's effective ones, with their weighted bond lengths. An anion's charge is Bader's, with its hydrogens'. A face's anions are those down to 1.2 Å under its outer layer of cations.", "space_group_within_0.05_A": "P1", "its_cut_leaves_two_like_faces": false, "the_crystal": {"coordination": 6.8, "bond_A": 2.139, "bader_charge_e": 2.67, "anions": ["4 O on 3 cations at 2.11 Å, -1.33 e", "4 O on 4 cations at 2.18 Å, -1.34 e"]}, "layers_of_cations_from_the_top": {"coordination": [5.0, 6.6, 6.7, 5.2], "bond_A": [2.074, 2.149, 2.165, 2.075], "bader_charge_e": [2.6, 2.67, 2.65, 2.6]}, "spacings_between_them_A": [1.599, 1.943, 1.604], "their_changes_from_the_crystal's_percent": [-12.1, 6.8, -11.8], "each_face's_anions_and_any_foreign_ones_inside": {"top": ["1 O on 2 cations at 1.99 Å, -1.24 e", "3 O on 3 cations at 2.14 Å, -1.31 e", "1 OH on 2 cations at 2.22 Å, -0.70 e"], "bottom": ["1 O on 2 cations at 2.02 Å, -1.28 e", "3 O on 3 cations at 2.16 Å, -1.33 e", "1 OH on 2 cations at 2.21 Å, -0.70 e"]}, "cell_A": [[5.039, 0.0, 0.0], [0.0, 7.304, 0.0], [0.0, 0.0, 21.7]], "fractional_positions": {"H": "0.0902 0.0120 0.6786; 0.8068 0.1828 0.3214", "O": "0.8978 0.0119 0.6763; 0.5794 0.4916 0.6344; 0.0810 0.6456 0.6291; 0.4690 0.0257 0.6237; 0.0930 0.2588 0.5897; 0.9141 0.9054 0.5499; 0.4676 0.7609 0.5493; 0.5495 0.2725 0.5359; 0.9262 0.5309 0.5119; 0.0788 0.1816 0.4663; 0.4510 0.5474 0.4625; 0.5501 0.0126 0.4545; 0.1029 0.8272 0.4383; 0.8632 0.5365 0.3914; 0.4077 0.3075 0.3733; 0.8820 0.1406 0.3595; 0.3575 0.8139 0.3389", "Zr": "0.7440 0.7741 0.6249; 0.2775 0.0316 0.5371; 0.7283 0.3082 0.4441; 0.2478 0.5874 0.3837", "Hf": "0.7264 0.2393 0.6201; 0.2678 0.5057 0.5605; 0.7533 0.7533 0.4745; 0.2516 0.0437 0.3871"}}, "notes_on_the_results": {"doubts": ["The bare film that its change counts from is only metastable, 0.17 J/m² over one that has left the phase, in r²SCAN+rVV10."]}, "run_times": ["a crystal's r²SCAN+rVV10 relaxation in VASP, with steps from PET-MAD, 5 runs (12 to 24 atoms): 246 to 776 s each on 16 vCPUs (AMD EPYC, Intel Xeon).", "a search of the faces with the learned potential PET-MAD, 5 runs (24 to 27 atoms): 111 to 306 s each on 16 vCPUs (AMD EPYC, Intel Xeon).", "a film's r²SCAN+rVV10 relaxation in VASP, with steps from PET-MAD (27 atoms): 197 s on 16 vCPUs (AMD EPYC).", "relaxations with the learned potential PET-MAD, 5 runs (24 to 27 atoms): 27 to 60 s each on 8 vCPUs (AMD EPYC, Intel Xeon).", "a film's r²SCAN+rVV10 relaxation in VASP, with steps from PET-MAD, 4 runs (24 to 27 atoms): 309 to 448 s each on 8 vCPUs (AMD EPYC, Intel Xeon).", "a film's single points in VASP, in r²SCAN+rVV10, r²SCAN, PBEsol and the LDA, with Bader's charges by critic2, 2 runs (24 to 27 atoms): 334 to 393 s each on 8 vCPUs (AMD EPYC).", "a film's one-shot HSE06 single point in VASP, after one in r²SCAN+rVV10, 2 runs (24 to 27 atoms): 172 to 227 s each on 16 vCPUs (Intel Xeon).", "a film's HSE06 single point in VASP, after one in r²SCAN+rVV10, 2 runs (24 to 27 atoms): 1,468 to 1,622 s each on 16 vCPUs (AMD EPYC).", "a crystal's single points in VASP, in r²SCAN+rVV10, r²SCAN, PBEsol and the LDA, with Bader's charges by critic2 (12 atoms): 143 s on 8 vCPUs (Intel Xeon).", "a crystal's one-shot HSE06 single point in VASP, after one in r²SCAN+rVV10, 3 runs (12 atoms): 174 to 288 s each on 8 vCPUs (AMD EPYC).", "a crystal's HSE06 single point in VASP, after one in r²SCAN+rVV10, 3 runs (12 atoms): 929 to 1,161 s each on 32 vCPUs (AMD EPYC).", "a crystal's single points in VASP, in r²SCAN+rVV10, r²SCAN, PBEsol and the LDA, with Bader's charges by critic2, 2 runs (12 atoms): 169 to 322 s each on 16 vCPUs (AMD EPYC).", "a molecule's r²SCAN+rVV10 relaxation in VASP, and its single points in the other functionals (3 atoms): 457 s on 16 vCPUs (AMD EPYC)."]}